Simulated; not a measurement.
{"formula": "Ag9Zn2In", "space_group": "P4/mmm", "property": "optical response and colour of a metal", "method": {"name": "r²SCAN", "program": "dft", "known_error": "In our tests on 21 metals, its reflectance near 633 nm missed the measured one by 4 percentage points in the median, but by 19 to 28 in copper, TiN and AuAl₂, and in an earlier test by 38 in VN."}, "notes": ["The spectrum is that of independent particles, without local fields or spin–orbit coupling. The free electrons' damping isn't calculated, but taken as 0.1 eV. The transitions between bands are smeared by 0.1 eV, and their lifetimes, which would smooth peaks and dips, are left out.", "A reflectance is a flat surface's at normal incidence, and the colour is that of its mirror reflection in daylight. They and ε are means over polarisations. The film is free-standing and has that mean ε, and the sunlight is AM1.5G. The sphere is far smaller than the wavelength, and a value for a range is a mean over photon energy.", "r²SCAN puts the filled d bands of Ag too high, so any transitions from them begin too low, in a true metal by some tenths of an eV.", "The lowest plasmon is taken as the first energy at which ε₁ rises through zero with an ε₂ under 2, or under 5 if that zero is sharp."], "structure": {"cell": {"a": 4.107, "c": 12.161}, "sites": [["Ag", "1a", 0, 0, 0], ["Ag", "2e", 0, 0.5, 0.5], ["Ag", "2g", 0, 0, 0.3387], ["Ag", "4i", 0, 0.5, 0.1766], ["Zn", "2h", 0.5, 0.5, 0.3383], ["In", "1c", 0.5, 0.5, 0]], "relaxed_in": "r²SCAN", "starting_structure": "a calculated one from the Alexandria database"}, "values": {"unscreened_plasma_energy_of_free_electrons_eV": 7.82, "least_unscreened_plasma_energy_over_polarisations_eV": 7.37, "polarisation_of_plasmon_and_onset": "none, as they are those of the mean ε", "lowest_plasmon_eV": null, "interband_onset_eV": null, "reflectance_percent": {"450 nm": 78, "550 nm": 84, "633 nm": 84, "650 nm": 83}, "permittivity_at_633_nm": {"ε1": -19, "ε2": 8.6}, "interband_ε2": {"0.5 eV": 94, "0.75 eV": 31, "1 eV": 13, "1.25 eV": 6.8, "1.5 eV": 6.0, "2 eV": 7.4, "3 eV": 3.2, "5 eV": 3.6}, "plasmonic_quality_−ε1/ε2_at_633_nm": 2.2, "colour_CIELAB": {"L*": 93, "a*": -2, "b*": 5, "C*": 5}, "sunlight_absorbed_by_an_opaque_piece_percent": 14, "daylight_through_a_10_nm_film_percent": 38, "width_of_hyperbolic_range_eV": 0.0, "absorption_of_a_small_sphere_in_water_um2_per_um3": {"400 to 700 nm": 26, "700 to 1350 nm": 1.3}, "mean_interband_ε2_from_800_to_2500_nm": 22}, "ground_state": {"method": "r²SCAN", "program": "dft", "energy_above_hull_meV_per_atom": 18, "magnetic_order": "none"}, "notes_on_the_results": {"notes": ["The free electrons' plasma energy is 7.82 eV (8.0 across c and 7.4 along c). The mean ε₁ first rises through zero at 7.33 eV, but with an ε₂ of 2.2 that is too damped to count as a plasmon. With such a loss a zero counts only if its width is under a fifth of its energy, and this one's width is more than that energy. The mean ε has no plasmon up to 23 eV.", "Up to 8 eV, the mean ε₂ of the transitions between bands has local peaks of 8.5 at 1.9 eV and 5.4 at 3.4 eV. It is already over 1 at 0.3 eV, the lowest energy that is looked at, so no onset is given.", "Between 0.5 and 5 eV, a small sphere of it in water absorbs with its most prominent peak at 3.06 eV, where its cross-section for each volume is 87 μm² per μm³ and ε is −4.2 + 3.6i. By 5 eV that cross-section has risen further, to 115. The sphere's plasmon needs ε₁ near −3.5 and a small ε₂.", "From 7.26 eV to 7.34 eV, ε₁ is negative for one polarisation and positive for another. But to count as hyperbolic it has to be larger in size than ε₂ in both, and no such range is 0.05 eV wide. Within that stretch it comes nearest at 7.31 eV, where ε is −0.02 + 2.2i across c and 0.02 + 2.2i along c."]}, "run_times": {"this_property": ["r²SCAN single point with independent-particle optics (12 atoms, 288 k-points, 169 bands, k·p interpolation between the k-points): 2.0 min on 4 vCPUs (AMD EPYC)."]}}